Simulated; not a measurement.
{"formula": "K3SbTe4", "space_group": "I-43m", "property": "spin–orbit splittings at the band edges", "method": {"name": "r²SCAN with spin–orbit coupling", "program": "dft", "known_error": "In our tests on 11 semiconductors with no atom heavier than tellurium, r²SCAN's split-off energies were typically 5% under the measured ones (in Carrier and Wei, arXiv:cond-mat/0403409), while its gaps are usually too narrow, and its spin splittings have had only one test against measurement (Sakano et al., arXiv:1205.3005)."}, "notes": ["The bands, and so the gap, were made self-consistent with spin–orbit coupling, with no atom moved.", "Coordinates of k are in the reciprocal axes of the conventional cell.", "The remaining notes are on the crystal's structure and ground state.", "Without spin–orbit coupling, a narrow gap in r²SCAN+rVV10 of a compound of Sb, Te, Hg or Tl can be too wide as well as too narrow."], "values": {"r²SCAN_gap_without_the_coupling_eV": 0.57, "r²SCAN_gap_with_the_coupling_eV": 0.53, "valence_top_at": "near k = (0.98, 0.02, 0)", "conduction_bottom_at": "H", "valence_split_off_energy_eV": 0.53, "valence_spin_splitting_meV": 4, "conduction_spin_splitting_meV": 0, "conduction_spin_splitting_coefficient_α_eV_Å": "under 0.05"}, "structure": {"cell": {"a": 8.438}, "sites": [["K", "6b", 0, 0.5, 0.5], ["Sb", "2a", 0, 0, 0], ["Te", "8c", 0.188, 0.188, 0.188]], "relaxed_in": "r²SCAN+rVV10", "starting_structure": "a calculated one from the Alexandria database"}, "ground_state": {"method": "r²SCAN+rVV10", "program": "dft", "energy_above_hull_meV_per_atom": 20, "magnetic_order": "none"}, "notes_on_the_results": {"notes": ["Without the coupling, the valence edge at H is a threefold level. With it, the edge there is fourfold, counting spins, and a twofold level lies 531 meV lower, which is the split-off energy.", "Without the coupling, the conduction edge isn't a threefold level that lies clear of the other bands, so it gets no split-off energy.", "Spins at the valence edge: the band's two branches lie 4.0 meV apart. The edge lies 0.022 Å⁻¹ from H, where time reversal makes them meet, and 3.8 meV higher than the band there. At H the level is fourfold, or nearly, so no one linear coefficient describes it. In the directions that were tried, a step of 0.004 Å⁻¹ parts the two levels nearest the gap as an α of up to 0.10 eV Å would, which doesn't count.", "Spins at the conduction edge: the band's two branches lie within 1 meV of each other. Near H they have no splitting that is linear in k, or one with a coefficient under 0.05 eV Å."]}, "run_times": {"this_property": ["r²SCAN single point, 2 runs (8 atoms): 10 s (32 k-points) and 10 s (5×5×5 k-mesh) on 4 vCPUs (Intel Xeon).", "r²SCAN single point with band energies, 2 runs (8 atoms, 5×5×5 k-mesh): 12 s (bands at 2 k-points) and 22 s (bands at 30 k-points) on 4 vCPUs (Intel Xeon).", "r²SCAN+SOC single point with band energies (8 atoms, 4×4×4 k-mesh, with a search for the band edges over many further k-points): 31 s on 16 vCPUs (Intel Xeon).", "Together these used 12 vCPU-minutes."]}}